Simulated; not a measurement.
{"formula": "MoSe2", "space_group": "P6_3/mmc", "property": "point defect", "of": {"defect": "Ta on Mo's site"}, "method": {"name": "DD-RSH-CAM supercell at one k-point, with the atoms relaxed from where r²SCAN+rVV10 left them after a search in PBEsol, and corrected for its size, with r²SCAN+rVV10's changes of energy in a larger supercell of 114 atoms", "program": "VASP 6.6.1, with our DFT code for the band gap and the permittivities, and pydefect 0.10.1 for the correction", "known_error": "Four deep acceptors' levels were 0.4 to 1.2 eV deeper than measured; those tests had no larger supercell and no relaxation in the hybrid."}, "notes": ["Charges from +1 to −1 were calculated, in a supercell of 54 atoms whose images lie 9.9 Å apart. There, at one mean-value k-point, away from Γ, VASP relaxed ten defect structures with PBEsol, and then, with r²SCAN+rVV10, the best at each charge that the defect held. A relaxation stops, often at its first step in the second functional, once it is predicted to gain under 4 meV more in the first or 8 meV in the second, and that gain is counted. One that runs out of steps may have up to 50 meV left. The size correction (after Kumagai and Oba) uses a static permittivity of 6.8 to 16.4 by axis.", "Where Ta has a partly filled d or f shell, its levels are less sure, since its starting structures and spins are r²SCAN's, and a hybrid too can misplace such a shell.", "Only the nearest neighbours are listed, so longer bonds may be left out."], "caution": "Some of these results are doubtful; see the notes after them.", "structure": {"cell": {"a": 3.305, "c": 13.092}, "sites": [["Mo", "2c", "1/3", "2/3", 0.25], ["Se", "4f", "1/3", "2/3", 0.6234]], "relaxed_in": "r²SCAN+rVV10", "starting_structure": "a calculated one from the Materials Project"}, "values": {"host_band_gap_eV": 1.38, "stable_charges": [0, -1], "transition_levels": [{"charges": "0/-1", "above_valence_band_eV": null, "below_conduction_band_eV": null}]}, "ground_state": {"method": "r²SCAN+rVV10", "program": "our DFT code", "energy_above_hull_meV_per_atom": 0, "magnetic_order": "none"}, "notes_on_the_results": {"notes": ["VASP then relaxed the perfect cell and three of the defect's structures in DD-RSH-CAM, on the same lattice but without dispersion forces. The perfect cell's atoms moved by up to 0.03 Å, which gained 0.26 eV, and the defect's structures were given the same moves beforehand. The valence-band top is the perfect cell's highest level, moved by r²SCAN's step from its k-point to the true top. The gap of 1.38 eV is DD-RSH-CAM's by our DFT code on r²SCAN's structure, plus the 0.02 eV by which relaxing widened it at the cell's k-point. DD-RSH-CAM's share of exact exchange falls from 100% at short range to 8% at long range, which is the inverse of the crystal's electronic permittivity, and is half way between at 0.4 Å. Where a band edge is made of d levels whose shell isn't full, DD-RSH-CAM's gap can be far too wide: by 1 to 3 eV in the monoxides from MnO to NiO (Liu et al., 2020, J. Phys.: Condens. Matter 32, 015502). In our tests it is 0.7 eV too wide in TiO₂, whose shell is empty, and in LiCoO₂, whose cobalt has no moment, it is 6.5 eV where HSE06 gives 4.2.", "A carrier is widely spread in the hybrid. In so small a cell its exchange with itself and the size correction then make its level too deep, so that isn't settled. In our tests such acceptors came out 0.15 to 0.35 eV deeper than measured.", "With r²SCAN+rVV10, VASP also relaxed the states that are stable or nearly so in a larger supercell, of 114 atoms whose images lie 14.4 Å apart, and corrected them likewise. That changed their energies by −0.07 eV at +1, −0.06 eV at 0 and −0.07 eV at −1. DD-RSH-CAM wasn't run in that cell, and its energies at those charges are given the same changes.", "As the Fermi level rises through the gap, the defect's charge goes from 0 to −1. (0/−1) isn't settled, and came out 0.23 eV above the valence-band top and 1.15 eV below the conduction-band bottom. No positive state was found to be stable in the gap (though the crossing (+1/0) lies only 0.06 eV inside the valence band).", "Counting from the valence-band top, the study from r²SCAN+rVV10's energies, in HSE06's gap of 1.4 eV, has (0/−1) shallow, about 0.083 eV from the valence-band top by a hydrogen-like model.", "At a charge of 0, with one unpaired electron and 70% of the atoms' spin on six Mo, it has 6 Se at 2.54 Å, where Mo had 6 Se at 2.51 Å. At a charge of −1, it has 6 Se at 2.55 Å, where Mo had 6 Se at 2.51 Å.", "The defect's own relaxation in DD-RSH-CAM gained 0.00 eV at +1, 0.00 eV at 0 and 0.00 eV at −1. At a charge of 0 a carrier has a wide orbital, which in so small a cell gains up to 0.14 eV too much by exchange with itself, so it may be bound that much less.", "The following capture's numbers are only for information, and aren't settled, since its level isn't. At a charge of 0 the defect can capture an electron from the conduction-band bottom, which frees 1.15 eV. The atoms then move, by 0.5 amu^½ Å in mass-weighted distance, and give 0.01 eV to phonons, so the emission peaks at 1.14 eV. They relax too little within the cell for the phonons' energy to be told from noise, but by a classical estimate the band is 0.05 eV wide at half its height at 300 K. The two states' parabolas cross 32.4 eV up, which is the classical barrier to capture without light. Any error in DD-RSH-CAM's gap passes into these energies.", "The remaining notes are on the crystal's structure and ground state.", "At its size, the gap in r²SCAN+rVV10 is typically 20 to 40% too narrow, by our tests, and can be under half the real one."]}, "run_times": {"this_property": ["Our DFT code, r²SCAN DFPT permittivity and Born charges with their ground state (6 atoms, 300 k-points, 300-point k-mesh for the density and further k-points of its own for the field's response): 25 s on 16 vCPUs (Intel Xeon).", "Our DFT code, RPA@r²SCAN dielectric matrix at one q-point with its ground state (6 atoms, 9 k-points, 1,112 empty bands, 150 eV screening cutoff): 13 s on 16 vCPUs (Intel Xeon).", "Our DFT code, DD-RSH-CAM single point, 2 runs (6 atoms, 128 k-points): 33 to 66 s each on 16 vCPUs (Intel Xeon).", "Our DFT code, DD-RSH-CAM's screened stand-in single point with band energies (6 atoms, 128 k-points, bands at 3 k-points): 2.2 min on 16 vCPUs (Intel Xeon).", "Our DFT code, r²SCAN single point, 2 runs (6 atoms): 9 s (98 k-points) and 13 s (363 k-points) on 4 vCPUs (Intel Xeon).", "Our DFT code, r²SCAN single point with band energies, 3 runs (6 atoms): from 6 s (243 k-points, bands at 4 k-points) to 12 s (98 k-points, bands at 18 k-points) on 4 vCPUs, summing to 26 s.", "Our DFT code, HSE06 single point with band energies (6 atoms, 128 k-points, bands at 3 k-points): 28 s on 16 vCPUs (AMD EPYC).", "Our DFT code, r²SCAN DFPT Γ-point phonons, permittivity and Born charges with their ground state (6 atoms, 300 k-points, 300-point k-mesh for the density and further k-points of its own for the field's response): 25 s on 16 vCPUs (AMD EPYC).", "pydefect, finite-size charge corrections, 16 runs: 2 to 4 s each on 4 vCPUs, summing to 37 s.", "Its runs, timed or not, include those on the perfect crystal, and the semilocal search for the defect's structures."]}}